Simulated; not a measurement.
{"formula": "YCoCuSi2", "space_group": "I-4m2", "property": "orbital make-up of the electronic states", "method": {"name": "r²SCAN, with Löwdin's projections of the states", "program": "our DFT code", "known_error": "In our tests on 61 crystals, our DFT code and VASP agreed within 0.05 eV on a centre and 1 point on a share nine times in ten, but another choice of orbitals often changes a share by 10 to 60% of itself, and typically moves a centre by 0.1 eV, or by 0.3 for an early metal's d and 0.7 for a metal's p."}, "notes": ["Our DFT code projects the states on free atoms' orbitals, made orthogonal by Löwdin's method, and our own script averages over energy, so counts and shares are approximate.", "A shell's centre is the mean energy of the middle 80% of its filled states, over all its element's atoms, and its marks are the means around their 10% and 90% points. Its count includes its share of the bonds, so a formally empty shell has one too.", "Energies are from the Fermi level, and states are counted down to −12 eV, or −17 for Y 4d and Si 3p. A shell may have gaps between its marks, so its centre is a mean and needn't be a level. Weight in a distant band can pull a mark far out, and the centre too.", "Densities of states are of both spins, and are converged to about 5%, except beside narrow peaks and in dips. Those at the Fermi level are averaged over about 0.1 eV, so beside a steep edge they take in its tail.", "The rest of the states lies in shells that aren't named, such as most elements' outer s, or in no orbital, as between the atoms. Most metals' empty p shells aren't projected on, so their neighbours' counts and shares take in part of that weight.", "The d shell of Y is wide enough to take in part of the neighbours' states, so its weight in the filled states and at the Fermi level can be too high.", "The remaining notes are on the crystal's structure and ground state.", "r²SCAN puts the magnetic metals Cr, Fe and Co too low in energy beside many of their compounds, so one that has been made can seem unstable, most of all where that element is among its competing phases.", "r²SCAN can give a metal moments that are too large, or that the real one lacks, and can choose the wrong order."], "structure": {"cell": {"a": 3.926, "c": 9.879}, "sites": [["Y", "2a", 0, 0, 0], ["Co", "2c", 0, 0.5, 0.25], ["Cu", "2d", 0, 0.5, 0.75], ["Si", "4e", 0, 0, 0.3787]], "relaxed_in": "r²SCAN", "starting_structure": "a calculated one from the Alexandria database"}, "values": {"filled_shells": {"Y 4d": {"electrons_per_atom": 2.3, "centre_eV": -2.93, "lower_mark_eV": -8.3, "upper_mark_eV": -0.5}, "Co 3d": {"electrons_per_atom": 7.9, "centre_eV": -2.41, "lower_mark_eV": -4.2, "upper_mark_eV": -0.9}, "Cu 3d": {"electrons_per_atom": 9.7, "centre_eV": -4.13, "lower_mark_eV": -5.1, "upper_mark_eV": -2.7}, "Si 3p": {"electrons_per_atom": 3.2, "centre_eV": -3.71, "lower_mark_eV": -6.7, "upper_mark_eV": -1.2}}, "states_at_the_fermi_level_per_eV_per_atom": 0.32, "mean_states_per_eV_per_atom_in_ranges_from_the_fermi_level": {"−1.5 to 0 eV": 0.58, "−0.3 to 0 eV": 0.33, "0 to 0.3 eV": 0.36, "0 to 1.5 eV": 0.37}, "shares_at_the_fermi_level_percent": {"Co 3d": 32, "Y 4d": 26, "Si 3p": 24, "Cu 3d": 5, "the rest": 13}, "states_at_the_fermi_level_per_eV_per_atom_of_its_element": {"Y 4d": 0.41, "Co 3d": 0.51, "Cu 3d": 0.077, "Si 3p": 0.19}}, "ground_state": {"method": "r²SCAN", "program": "our DFT code", "energy_above_hull_meV_per_atom": 44, "magnetic_order": "ferromagnetic"}, "notes_on_the_results": {"notes": ["Within 1.5 eV of the Fermi level the density of states, per eV and atom and averaged over about 0.1 eV, is highest (1.04) at −1.45 eV. It stays above half of that from −2.08 to −0.73 eV, which reaches beyond those 1.5 eV. Within 1.5 eV of the Fermi level it is lowest (0.23) at the upper end of that range."]}, "run_times": {"this_property": ["Our DFT code, r²SCAN single point with density of states (5 atoms, 10×10×10 k-mesh, 18×18×18 k-mesh for the density of states, spin-polarised): 47 s on 16 vCPUs (Intel Xeon)."]}}